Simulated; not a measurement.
{"formula": "C4H14F5InN2", "space_group": "Ibam", "property": "lattice thermal conductivity", "of": {"temperature_K": 600}, "method": {"name": "the phonons' Boltzmann equation by relaxation times, with three-phonon and isotope scattering, and wave-like tunnelling between branches, on forces from r²SCAN+rVV10", "program": "The DFT code and phono3py 4.13, with our own scripts for the force constants", "known_error": "In our tests near 300 K, some in PBEsol, crystals that were too anharmonic for this method or had imaginary modes came out at 0.3 to 4 times the measured value."}, "notes": ["Hydrogen's zero-point motion is large, and its effect on the force constants is left out. An element's sites are numbered in the order in which the structure lists them.", "Wavevectors q are in the reciprocal axes of the conventional cell. After ≡ comes the shortest equivalent one.", "The remaining notes are on the crystal's structure and ground state.", "The gap in r²SCAN+rVV10 is typically 20 to 30% too narrow, by our tests."], "caution": "Some of these results are doubtful; see the notes after them.", "values": {"conductivity_W_per_m_K": null}, "structure": {"cell": {"a": 9.047, "b": 11.258, "c": 8.484}, "sites": [["N", "8j", 0.2136, 0.2832, 0], ["H", "8j", 0.205, 0.1929, 0], ["H", "16k", 0.0065, 0.3044, 0.1047], ["H", "16k", 0.1392, 0.4999, 0.1037], ["H", "16k", 0.2302, 0.1896, 0.3991], ["In", "4a", 0, 0, 0.25], ["C", "8j", 0.0641, 0.337, 0], ["C", "8j", 0.0761, 0.4713, 0], ["F", "4c", 0, 0, 0], ["F", "16k", 0.1604, 0.1296, 0.2414]], "relaxed_in": "r²SCAN+rVV10", "starting_structure": "a measured one from the Crystallography Open Database"}, "ground_state": {"method": "r²SCAN+rVV10", "program": "dft", "energy_above_hull_meV_per_atom": 51, "magnetic_order": "none"}, "notes_on_the_results": {"notes": ["The conductivity isn't settled, since the fitted force constants give imaginary phonons, among them one of 26i cm⁻¹ at the zone-boundary point q = (0, 0, 1) ≡ (0, 1, 0) (in the Brillouin zone of Ibam), with 58% of its kinetic energy on F (34% on F1 and 24% on F2), 20% on C (11% on C1) and 15% on N, so the crystal may be unstable at 0 K in this method, though the error from the fit or the k-points can be as large in a soft mode.", "With the imaginary modes simply left out, phono3py gives 1.3 W/(m K) at 600 K, as a mean over directions, with principal values from 0.91 to 1.6. That is by relaxation times and tunnelling, and without four-phonon scattering. It may be far off, and counts as no value. In our test in DFT, five real crystals with modes of up to 110i cm⁻¹ came out at 0.3 to 1.9 times their measured conductivities.", "Its harmonic spectrum, by frozen waves, leaves it unsettled whether any mode is imaginary. The lowest came out at 23i cm⁻¹ at the zone-boundary point q = (0, 0, 1) ≡ (0, 1, 0)."]}, "run_times": {"this_property": ["Drawing of randomly displaced supercells: 6 s on 4 vCPUs (Intel Xeon).", "r²SCAN+rVV10 single point, 40 runs: from 7 s (208 atoms, 2 k-points) to 39 s (260 atoms, 4 k-points) on 16 vCPUs, summing to 10 min.", "r²SCAN DFPT permittivity and Born charges with their ground state (52 atoms, 3×3×3 k-mesh, further k-points of its own for the field's response): 27 s on 16 vCPUs (Intel Xeon).", "phono3py, harmonic phonons, after a fit of force constants to given forces (52 atoms, 90 q-points): 4.7 min on 16 vCPUs (Intel Xeon).", "phono3py, phonon Boltzmann transport by relaxation times with three-phonon scattering, after a fit of force constants to given forces (52 atoms, 90 q-points): 9.3 min on 16 vCPUs (Intel Xeon).", "Together these used 6.6 vCPU-hours."]}}